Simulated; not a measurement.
{"formula": "Ba2BiO4", "space_group": "P1", "property": "point defect", "of": {"defect": "Ba vacancy", "site": ["Ba", "1a", 0, 0, 0]}, "method": {"name": "r²SCAN supercell at one k-point, searched from several starting structures in PBEsol, corrected for its size, and set against HSE06's band edges", "program": "VASP 6.6.1, with our DFT code for the band edges and the permittivity, and pydefect 0.10.1 for the correction", "known_error": "This sort of defect wasn't checked systematically, but donors' levels deeper than 0.1 eV were 0.4 eV from measured ones on average, and anion vacancies' 0.6 eV; formation energies were 0.5 eV off for Schottky and Frenkel pairs, nearly all in halides, and a like calculation of neutral oxygen vacancies was 0.8 eV off."}, "notes": ["Two or more of the vacancy's holes can bond the anions around it in many ways, and the search began from few of those. In our tests on cations' vacancies a wider one lowered some states by over 1 eV, and changed the stable charges of 25 of 38, mostly by adding a positive one low in the gap. So at the charges that hold that many holes the energy may be too high, and a stable charge or a level may be missing or wrong. Whether a charge more positive than −1 is stable isn't known, since that turns on an energy that this method can't give.", "O₂ is taken as no richer than at 1000 K and 1 bar, and all else is at 0 K."], "caution": "Some of these results are doubtful; see the notes after them.", "values": {"host_band_gap_eV": 0.66, "stable_charges": [-1, -2], "further_charges_may_be_stable": true, "transition_levels": [{"charges": "-1/-2", "above_valence_band_eV": null, "below_conduction_band_eV": null}], "formation_energy_with_fermi_level_at_valence_band_top_eV": {"-1": null, "-2": 1.44}, "formation_energy_with_fermi_level_in_mid_gap_eV": 0.77, "growth_for_these_energies": {"favours_the_defect": "most", "chemical_potentials_from_elements_at_0_K_eV": {"Ba": -4.43}, "in_equilibrium_with": ["O₂ gas at 1000 K and 1 bar", "solid Ba₃Bi₂O₇ (structure by analogy)"]}, "opposite_growth": {"chemical_potentials_from_elements_at_0_K_eV": {"Ba": -4.22}, "in_equilibrium_with": ["solid BaO from the Materials Project", "solid Ba₃Bi₂O₆ (structure by analogy)"], "adds_to_formation_energy_eV": 0.2}}, "structure": {"cell": {"a": 6.223, "b": 6.202, "c": 14.113, "alpha": 102.58, "beta": 102.72, "gamma": 90.15}, "sites": [["Ba", "1a", 0, 0, 0], ["Ba", "1a", 0.0765, 0.5949, 0.2049], ["Ba", "1a", 0.2571, 0.7192, 0.4988], ["Ba", "1a", 0.3608, 0.33, 0.7046], ["Ba", "1a", 0.4715, 0.4784, 0.9981], ["Ba", "1a", 0.6008, 0.0655, 0.2035], ["Ba", "1a", 0.7262, 0.2461, 0.4979], ["Ba", "1a", 0.8286, 0.8477, 0.7054], ["Bi", "1a", 0.1631, 0.1576, 0.3516], ["Bi", "1a", 0.413, 0.9102, 0.8515], ["Bi", "1a", 0.6667, 0.6575, 0.3515], ["Bi", "1a", 0.916, 0.408, 0.8518], ["O", "1a", 0.0535, 0.4441, 0.023], ["O", "1a", 0.0491, 0.0437, 0.1922], ["O", "1a", 0.1678, 0.1463, 0.8376], ["O", "1a", 0.1688, 0.6629, 0.84], ["O", "1a", 0.2688, 0.275, 0.5112], ["O", "1a", 0.3658, 0.8406, 0.6916], ["O", "1a", 0.3941, 0.3863, 0.3307], ["O", "1a", 0.4061, 0.9184, 0.3534], ["O", "1a", 0.4531, -0.003, 0.0111], ["O", "1a", 0.63, 0.6256, 0.1806], ["O", "1a", 0.6601, 0.1586, 0.8648], ["O", "1a", 0.6593, 0.6765, 0.8617], ["O", "1a", 0.7124, 0.6956, 0.5205], ["O", "1a", 0.7844, 0.2838, 0.683], ["O", "1a", 0.9218, 0.398, 0.3492], ["O", "1a", 0.9362, 0.9281, 0.3752]], "relaxed_in": "r²SCAN", "starting_structure": "a guess, made by putting other elements into another crystal's structure, and relaxing or resizing it with learned potentials"}, "ground_state": {"method": "r²SCAN", "program": "our DFT code", "energy_above_hull_meV_per_atom": 0, "magnetic_order": "none"}, "notes_on_the_results": {"notes": ["Charges from +2 to −2 were calculated, in a supercell of 112 atoms whose images lie 12.4 Å apart. There, at one mean-value k-point, away from Γ, VASP relaxed 13 defect structures with PBEsol, and then, with r²SCAN, the best at each charge that the defect held. A relaxation stops, often at its first step in the second functional, once it is predicted to gain under 4 meV more in the first or 8 meV in the second, and that gain is counted. One that runs out of steps may have up to 50 meV left. The size correction (after Kumagai and Oba) uses a static permittivity of 20 to 31 by axis. Of three sites it is on the one that is lowest at a charge of 0, by 0.00 and 0.03 eV in PBEsol. Its other charges were started only there, and on another site its levels may differ. Of the eight sites that Ba has, only three were calculated.", "Aligned by the mean electrostatic potential, HSE06's valence-band top lies 0.31 eV below r²SCAN's, and its conduction-band bottom 0.11 eV above r²SCAN's, whose gap is 0.25 eV with the supercell's settings. These values leave out spin–orbit coupling, which narrows the ground state's gap by 0.06 eV. Unless it is said below, a deep level stays put while those edges move, so its depth changes by that edge's shift.", "The level (−1/−2) isn't settled: at a charge of −1, its hole might trap itself in so polar a crystal, and no distortion that would trap it was calculated. It isn't known whether the defect can turn positive.", "At a charge of −2, its 7 nearest O (at first 2.62 to 3.09 Å away) move by up to 0.7 Å outwards.", "These further numbers aren't settled. With a calculated band mass of 0.84 free-electron masses, a hydrogen-like model would bind the hole at a charge of −1 by roughly 0.066 eV.", "These numbers aren't settled, and are only for information. With the Fermi level at the valence-band top, the formation energy came out at 1.35 eV or less at a charge of 0 and 1.37 eV or less at −1. A bound isn't a run's energy, but that of the next charge with a weakly bound carrier added.", "The remaining notes are on the crystal's structure and ground state.", "In r²SCAN, a gap as narrow as this crystal's is often half the real one, or less."]}, "run_times": {"this_property": ["Our DFT code, r²SCAN single point (28 atoms, 24 k-points): 12 s on 16 vCPUs (AMD EPYC).", "Our DFT code, HSE06 single point with band energies (28 atoms, 32 k-points, bands at 4 k-points): 8.2 min on 32 vCPUs (AMD EPYC).", "Our DFT code, r²SCAN single point with band energies (28 atoms, 50 k-points, bands at 4 k-points): 29 s on 16 vCPUs (AMD EPYC).", "Our DFT code, r²SCAN DFPT Γ-point phonons, permittivity and Born charges with their ground state (28 atoms, 50 k-points, 147-point k-mesh for the density and further k-points of its own for the field's response): 24 min on 16 vCPUs (AMD EPYC).", "pydefect, finite-size charge corrections, 9 runs: 2 to 4 s each on 4 vCPUs (AMD EPYC), summing to 27 s.", "Its runs, timed or not, include those on the perfect crystal, and any on an element, but not those behind its hull of competing phases."]}}